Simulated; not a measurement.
{"formula": "La3Co2Zn2", "space_group": "C2/m", "property": "magnetic moments under pressure", "method": {"name": "r²SCAN, from cells of slightly less and more volume with the shape and atoms relaxed, at 0 K", "program": "dft", "known_error": "In our tests of r²SCAN on three strongly magnetic metals, the net moment's fall with pressure was within 12% of the measured one in two of them, but three times too small in YFe₂, and in 29 crystals whose d ln m/d ln V was 1 or more, another meta-GGA found no magnetic order in half, and typically differed by a factor of two in the rest."}, "notes": ["The remaining notes are on the crystal's structure and ground state.", "r²SCAN puts the magnetic metals Cr, Fe and Co too low in energy beside many of their compounds, so one that has been made can seem unstable, most of all where that element is among its competing phases.", "r²SCAN can give a metal moments that are too large, or that the real one lacks, and can choose the wrong order."], "structure": {"cell": {"a": 11.281, "b": 3.952, "c": 8.273, "beta": 114.05}, "sites": [["La", "2a", 0, 0, 0], ["La", "4i", 0.1866, 0, 0.6622], ["Co", "4i", 0.2988, 0, 0.0515], ["Zn", "4i", 0.4778, 0, 0.6759]], "relaxed_in": "r²SCAN", "starting_structure": "a calculated one from the Alexandria database"}, "values": {"log_moment_slope_with_log_volume": 0.99, "hydrostatic_bulk_modulus_GPa": 51.0}, "ground_state": {"method": "r²SCAN", "program": "dft", "energy_above_hull_meV_per_atom": 45, "magnetic_order": "antiferromagnetic"}, "notes_on_the_results": {"notes": ["With 2% less and more volume (steps of 0.02 in ln V), and the shape and atoms relaxed, in the same magnetic order, the pressure changes by +1.04 and −1.00 GPa, which is a bulk modulus of 51.0 GPa. Each 1% of volume changes a by 0.28%, b by 0.31% and c by 0.51%, and the angles too.", "The integral of the spin density's size, which is 0.68 μB per atom, changes by −1.98% when squeezed and by +1.98% when stretched, so d ln m/d ln V is 0.99."]}, "run_times": {"this_property": ["r²SCAN relaxation in a fixed cell, 9 runs (14 atoms, 280 k-points, spin-polarised): from 73 s (2 steps) to 1.9 min (4 steps) on 16 vCPUs (AMD EPYC), summing to 15 min."]}}